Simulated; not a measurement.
{"formula": "In7GaP8", "space_group": "F-43m", "property": "point defect", "of": {"defect": "In on Ga's site"}, "method": {"name": "HSE06 supercell at one k-point, with the atoms held where r²SCAN+rVV10 left them after a search in PBEsol, and corrected for its size", "program": "VASP 6.6.1, with our DFT code for the band gap and the permittivities, and pydefect 0.10.1 for the correction", "known_error": "This sort of defect wasn't checked systematically, but donors' levels deeper than 0.1 eV were 0.3 eV from measured ones on average, and anion vacancies' 0.5 eV."}, "notes": ["Charges from +2 to −2 were calculated, in a supercell of 64 atoms whose images lie 11.7 Å apart. There, at one mean-value k-point, away from Γ, VASP relaxed 14 defect structures with PBEsol, and then, with r²SCAN+rVV10, the best at each charge that the defect held. A relaxation stops, often at its first step in the second functional, once it is predicted to gain under 4 meV more in the first or 8 meV in the second, and that gain is counted. One that runs out of steps may have up to 50 meV left. The size correction (after Kumagai and Oba) uses a static permittivity of 12.5.", "VASP then ran HSE06 on one of the defect's structures and on the perfect cell, with the atoms held. Those are the states that were stable in r²SCAN or might become so, and the hybrid hasn't tested any other charge. The valence-band top is the perfect cell's highest level, moved by r²SCAN's step from its k-point to the true top, and the gap of 1.4 eV is HSE06's by our DFT code.", "An electron that might trap itself beside it wasn't sought. Only the nearest neighbours are listed, so longer bonds may be left out."], "caution": "The crystal's structure or ground state is in some doubt; see the notes after the results.", "values": {"host_band_gap_eV": 1.41, "stable_charges": [0], "transition_levels": []}, "structure": {"cell": {"a": 11.661}, "sites": [["In", "4a", 0, 0, 0], ["In", "24g", 0.0004, 0.25, 0.25], ["Ga", "4b", 0.5, 0.5, 0.5], ["P", "16e", 0.3804, 0.3804, 0.3804], ["P", "16e", 0.875, 0.875, 0.875]], "relaxed_in": "r²SCAN+rVV10", "starting_structure": "an ordered model of a disordered alloy, made by putting other elements into a structure from the Materials Project or the Crystallography Open Database and relaxing it with the learned potential PET-OMat"}, "ground_state": {"method": "r²SCAN+rVV10", "program": "our DFT code", "energy_above_hull_meV_per_atom": 14, "magnetic_order": "none"}, "notes_on_the_results": {"notes": ["The defect is neutral at every Fermi level, with no level found in the gap. No positive state was found to be stable in the gap. No negative state was found to be stable in the gap.", "Counting from the valence-band top, the study from r²SCAN+rVV10's energies, in the same gap, has no level in the gap.", "At a charge of 0, it has 4 P at 2.57 Å, where Ga had 4 P at 2.41 Å.", "The remaining notes are on the crystal's structure and ground state.", "At its size, the gap in r²SCAN+rVV10 is typically 20 to 40% too narrow, by our tests, and can be under half the real one."]}, "run_times": {"this_property": ["Our DFT code, r²SCAN single point, 2 runs (16 atoms): 5 s (3×3×3 k-mesh) and 8 s (5×5×5 k-mesh) on 4 vCPUs (AMD EPYC).", "Our DFT code, r²SCAN single point with band energies, 3 runs (16 atoms): from 6 s (3×3×3 k-mesh, bands at 2 k-points) to 12 s (3×3×3 k-mesh, bands at 22 k-points) on 4 vCPUs (AMD EPYC), summing to 28 s.", "Our DFT code, HSE06 single point (16 atoms, 4×4×4 k-mesh): 46 s on 16 vCPUs (AMD EPYC).", "Our DFT code, r²SCAN DFPT Γ-point phonons, permittivity and Born charges with their ground state (16 atoms, 4×4×4 k-mesh, 6×6×6 k-mesh for the density and further k-points of its own for the field's response): 83 s on 16 vCPUs (AMD EPYC).", "pydefect, finite-size charge corrections, 13 runs: 2 s each on 4 vCPUs (AMD EPYC), summing to 26 s.", "Its runs, timed or not, include those on the perfect crystal, and the semilocal search for the defect's structures."]}}